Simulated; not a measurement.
{"formula": "Eu6PoO12", "space_group": "R-3", "property": "electric field gradients and quadrupole couplings", "method": {"name": "r²SCAN", "program": "dft", "known_error": "In our tests on 74 crystals, none a known magnet or with a U, 83 quadrupole couplings lay typically 10% from the measured ones, but small ones can be far off, and in four salts with nearly degenerate d orbitals Fe's Mössbauer splittings were mostly 1.6 to 3 times too large."}, "notes": ["The gradients are for atoms at rest. Vzz is the tensor's principal value of largest size. A coupling is the size of eQVzz/h, for the isotope's tabulated quadrupole moment Q (Stone, IAEA, INDC(NDS)-0833, 2021). A site's number counts its element's sites in the structure's order.", "Spin–orbit coupling is left out, which can move the gradients at and beside Eu and Po. In our tests it moved some heavy elements' by next to nothing, and Bi's in Bi₂Se₃ by over half.", "We haven't compared a gradient at Po with measurement, so the known error doesn't cover it.", "The gradients are those of the magnetic state, whose order, uneven filling of the orbitals or slight distortion can give a site a gradient or an asymmetry that the structure's symmetry forbids. Where it makes a site's atoms differ, the largest is given. An NQR line leaves out the hyperfine field of that order, which would split it.", "The remaining notes are on the crystal's structure and ground state.", "Nearly all the compounds of Po from which the hull is built are copies of like elements' compounds, so a missing competing phase is likelier than usual.", "r²SCAN puts Eu's filled 4f levels too high, which narrows the gap of a compound of divalent Eu or closes it, and its volume can be 5% too small. It also binds trivalent Eu too weakly, by about 0.6 eV for each Eu atom beyond its usual error, in our test against measurement.", "Beside the open 4f shell of trivalent Ce, Eu or Yb, the gap in r²SCAN usually opens at the 4f levels, and was 4 to 8 times too narrow in our tests on five oxides.", "r²SCAN can choose the wrong magnetic order, or give one to a crystal that really has none."], "caution": "The crystal's structure or ground state is in some doubt; see the notes after the results.", "values": {"sites": {"Eu": {"Vzz_1e21_V_per_m2": null}, "Po": {"Vzz_1e21_V_per_m2": 11.5, "asymmetry": 0.0}, "O1": {"Vzz_1e21_V_per_m2": -0.37, "asymmetry": 0.47, "Vzz_axis": "at 68° to its shortest bond (to Eu)", "isotope": "17O", "quadrupole_coupling_size_MHz": 0.23, "highest_NQR_line_MHz": 0.066}, "O2": {"Vzz_1e21_V_per_m2": 11.2, "asymmetry": 0.1, "Vzz_axis": "towards a neighbouring Po", "isotope": "17O", "quadrupole_coupling_size_MHz": 6.93, "highest_NQR_line_MHz": 2.08}}}, "structure": {"cell": {"a": 10.035, "c": 9.635}, "sites": [["Eu", "18f", 0.0438, 0.2544, 0.6477], ["Po", "3a", 0, 0, 0], ["O", "18f", 0.0315, 0.2246, 0.4009], ["O", "18f", 0.0453, 0.1937, 0.8893]], "relaxed_in": "r²SCAN", "starting_structure": "a guess, made by putting other elements into another crystal's structure, with its cell estimated from like compounds, by learned potentials and a fit to DFT's volumes"}, "ground_state": {"method": "r²SCAN", "program": "dft", "energy_above_hull_meV_per_atom": 0, "magnetic_order": "ferromagnetic"}, "notes_on_the_results": {"notes": ["In 10²¹ V/m², Vzz comes out as −9.33 (asymmetry 0.70) at Eu. That isn't given as a value, since the f shell isn't half full, and this calculation can't be relied on for which of its orbitals are filled.", "By Löwdin's projections, O1's p orbital along the axis of Vzz holds 1.64 electrons, and the two across it 1.62 each on average; O2's p orbital along the axis of Vzz holds 1.46 electrons, and the two across it 1.76 each on average. These counts move charge from anions to cations, so they compare only between sites with like neighbours, and to about 0.03 electron. In our tests such counts followed large changes of a gradient, but not always those of about 10%.", "The remaining notes are on the crystal's structure and ground state.", "Its Eu has a moment of about 6 μB, which marks it as trivalent, or nearly so. The real trivalent ion has no moment in its ground state, since its orbital moment, which is left out here, cancels its spin. r²SCAN also puts its one empty majority-spin 4f level at or just above the Fermi level, which closes any real gap or makes it far too narrow."]}, "run_times": {"this_property": ["r²SCAN single point with electric field gradients (19 atoms, 192 k-points, spin-polarised): 59 s on 16 vCPUs (Intel Xeon).", "r²SCAN single point (19 atoms, 192 k-points, spin-polarised): 64 s on 16 vCPUs (Intel Xeon).", "Together these used 33 vCPU-minutes."]}}